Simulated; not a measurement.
{"formula": "K(NH3)2NH2", "space_group": "C222_1", "property": "Seebeck coefficient against doping and temperature", "of": {"carriers": "electrons"}, "method": {"name": "Boltzmann equation at a constant relaxation time, on HSE06's bands with spin–orbit coupling, as our own script fitted them to its levels and r²SCAN's", "program": "The DFT code and BoltzTraP2 26.3.1", "known_error": "In our only tests with gaps over 1 eV in r²SCAN, on three oxides and TiCoSb, whose gaps reach 2.2 eV, it fell short of all 14 measured coefficients, typically by a third."}, "notes": ["BoltzTraP2 interpolated the bands from 116 k-points that symmetry leaves distinct, and misses further points near the edges by about 1 meV.", "Each mass is that of one parabolic band with as many electrons and the same conductivity or Seebeck coefficient.", "The values without an axis are for grains of all orientations side by side.", "While one sign of carrier conducts, the coefficient depends on how the relaxation time changes with energy, and not on its length. The second set of values has scattering in proportion to the density of states, which in doped crystals missed measurements by more, nearly always falling short, and sometimes had the wrong sign.", "The highest power factor is sought among the dopings of 10¹⁷ to 10²¹ per cm³ that give the coefficient the carriers' own sign, and leave the Fermi level within 0.5 eV of the gap.", "Doping only moves the Fermi level in the static crystal's bands, which is crude at 10²¹ per cm³. Phonon drag and polarons are left out, and whether the crystal can be so doped or so heated isn't calculated.", "The remaining notes are on the crystal's structure and ground state.", "The gap in r²SCAN+rVV10 is typically 20 to 30% too narrow, by our tests."], "caution": "Some of these results are doubtful; see the notes after them.", "values": {"net_doping_per_cm3": [1e+18, 1e+19, 1e+20, 1e+21], "seebeck_coefficient_microvolt_per_K": {"300 K": [-398, -208, -66, null], "600 K": [-488, -293, -120, null], "900 K": [-542, -345, -162, null]}, "seebeck_coefficient_with_scattering_by_density_of_states_microvolt_per_K": {"300 K": [-349, -165, -42, null], "600 K": [-440, -246, -84, null], "900 K": [-492, -296, -119, null]}, "seebeck_coefficient_by_axis_microvolt_per_K": {"a": {"300 K": [-398, -208, -66, null], "600 K": [-488, -293, -120, null], "900 K": [-542, -345, -162, null]}, "b": {"300 K": [-398, -208, -65, null], "600 K": [-488, -292, -119, null], "900 K": [-541, -344, -161, null]}, "c": {"300 K": [-399, -209, -66, null], "600 K": [-490, -294, -122, null], "900 K": [-544, -347, -164, null]}}, "conductivity_over_relaxation_time_1e18_per_ohm_m_s": {"300 K": [0.058, 0.58, 5.6, null], "600 K": [0.057, 0.57, 5.5, null], "900 K": [0.055, 0.55, 5.4, null]}, "conductivity_over_relaxation_time_by_axis_1e18_per_ohm_m_s": {"a": {"300 K": [0.055, 0.55, 5.3, null], "600 K": [0.054, 0.54, 5.2, null], "900 K": [0.052, 0.52, 5.1, null]}, "b": {"300 K": [0.066, 0.65, 6.2, null], "600 K": [0.064, 0.63, 6.1, null], "900 K": [0.061, 0.61, 5.9, null]}, "c": {"300 K": [0.054, 0.54, 5.2, null], "600 K": [0.053, 0.53, 5.1, null], "900 K": [0.052, 0.52, 5.1, null]}}, "fermi_level_above_the_conduction_band_bottom_eV": {"300 K": [-0.05, 0.02, 0.16, null], "600 K": [-0.16, -0.04, 0.14, null], "900 K": [-0.29, -0.11, 0.12, null]}, "conductivity_mass_in_electron_masses": {"300 K": [0.48, 0.49, 0.51, null], "600 K": [0.5, 0.5, 0.52, null], "900 K": [0.51, 0.51, 0.53, null]}, "seebeck_mass_in_electron_masses": {"300 K": [0.48, 0.48, 0.48, null], "600 K": [0.48, 0.48, 0.49, null], "900 K": [0.49, 0.49, 0.49, null]}, "highest_power_factor_over_relaxation_time_1e10_W_per_m_K2_s": {"300 K": 2.9, "600 K": 8.0, "900 K": 14}, "doping_at_that_power_factor_per_cm3": {"300 K": 3e+19, "600 K": 8e+19, "900 K": 1e+20}, "seebeck_coefficient_at_that_power_factor_microvolt_per_K": {"300 K": -131, "600 K": -135, "900 K": -136}, "gap_of_these_bands_eV": 4.01}, "structure": {"cell": {"a": 6.699, "b": 9.759, "c": 6.514}, "sites": [["K", "4b", 0, 0.0619, 0.25], ["N", "4a", 0.6783, 0, 0], ["N", "8c", 0.2307, 0.1799, 0.912], ["H", "8c", 0.0818, 0.4968, 0.8783], ["H", "8c", 0.1314, 0.3426, 0.4695], ["H", "8c", 0.2072, 0.2829, 0.9378], ["H", "8c", 0.2438, 0.1649, 0.7574]], "relaxed_in": "r²SCAN+rVV10", "starting_structure": "a calculated one from the Materials Project"}, "ground_state": {"method": "r²SCAN+rVV10", "program": "dft", "energy_above_hull_meV_per_atom": 0, "magnetic_order": "none"}, "notes_on_the_results": {"notes": ["The bands are r²SCAN's, corrected by a fit to HSE06's own levels at 48 k-points. Near the edges the fit misses a point that is left out of it by about 1 meV, on average.", "The bands have a gap of 4.01 eV, against a gap of 3.08 eV in r²SCAN with spin–orbit coupling.", "Within 0.3 eV of their bottom, the conduction bands have minima at Γ (one valley).", "A null Seebeck coefficient at one doping is where the Fermi level would lie over 0.5 eV beyond the gap, which wasn't calculated."]}, "run_times": {"this_property": ["r²SCAN single point, 2 runs (24 atoms): 7 s (48 k-points) and 18 s (192 k-points) on 4 vCPUs (AMD EPYC).", "r²SCAN single point with band energies (24 atoms, 48 k-points, bands at 71 k-points): 11 s on 16 vCPUs (AMD EPYC).", "r²SCAN single point with band energies (24 atoms, 48 k-points, bands at 22 k-points): 9 s on 4 vCPUs (AMD EPYC).", "r²SCAN+SOC single point with band energies, 4 runs (24 atoms, 48 k-points): from 11 s (bands at 12 k-points) to 36 s (bands at 42 k-points) on 16 vCPUs, summing to 88 s.", "Gaussian-process model of a hybrid's correction to the bands, 3 runs: 1 s each on 4 vCPUs (AMD EPYC), summing to 3 s.", "HSE06+SOC single point with band energies, 2 runs (24 atoms, 36 k-points, light settings): 2.9 min (bands at 16 k-points) and 3.6 min (bands at 20 k-points) on 16 vCPUs (Intel Xeon).", "BoltzTraP2, band interpolation and Boltzmann transport (24 atoms, 3 bands, 116 irreducible k-points): 3 s on 4 vCPUs (AMD EPYC).", "BoltzTraP2, band interpolation and search for valleys (24 atoms, 3 bands, 116 irreducible k-points): 2 s on 4 vCPUs (AMD EPYC).", "Together these used 2.2 vCPU-hours."]}}